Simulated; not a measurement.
{"formula": "MgNi2Sn", "space_group": "Fm-3m", "property": "Mössbauer parameters", "of": {"nucleus": "119Sn"}, "method": {"name": "r²SCAN", "program": "dft", "known_error": "In our tests its isomer shifts missed 27 measured ones by 0.12 mm/s on average, and its splittings were typically a quarter off, and too large for tin(II)."}, "notes": ["The parameters are for atoms at rest. Velocities are for the γ ray of 23.87 keV.", "The isomer shift is against CaSnO₃ or SnO₂, from the density at the nucleus by a straight line that is fitted to the measured shifts of 27 sites. How well it ranks similar crystals hasn't been tested.", "The values leave out spin–orbit coupling."], "values": {"sites": {"Sn": {"isomer_shift_mm_per_s": 1.29, "quadrupole_splitting_mm_per_s": 0}}}, "structure": {"cell": {"a": 6.11}, "sites": [["Mg", "4a", 0, 0, 0], ["Ni", "8c", 0.25, 0.25, 0.25], ["Sn", "4b", 0.5, 0.5, 0.5]], "relaxed_in": "r²SCAN", "starting_structure": "a measured one from the Crystallography Open Database"}, "ground_state": {"method": "r²SCAN", "program": "dft", "energy_above_hull_meV_per_atom": 14, "magnetic_order": "none"}, "notes_on_the_results": {"notes": ["By Löwdin's projections, Sn's valence shell holds 1.49 s and 3.60 p electrons. These counts move charge from anions to cations, so they compare only between sites with like neighbours, and to about 0.03 electron. In a few test crystals an s electron was worth about +3.6 mm/s of shift, and a p electron −0.4."]}, "run_times": {"this_property": ["r²SCAN single point with electric field gradients, 2 runs (4 atoms): 10 s (19×19×19 k-mesh) and 22 s (26×26×26 k-mesh) on 4 vCPUs (AMD EPYC).", "r²SCAN single point (4 atoms, 15×15×15 k-mesh): 7 s on 4 vCPUs (AMD EPYC).", "Together these used 2.6 vCPU-minutes."]}}